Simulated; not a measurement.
{"formula": "MnRh4Ge2", "space_group": "R-3m", "property": "orbital make-up of the electronic states", "method": {"name": "r²SCAN, with Löwdin's projections of the states", "program": "our DFT code", "known_error": "In our tests on 61 crystals, our DFT code and VASP agreed within 0.05 eV on a centre and 1 point on a share nine times in ten, but another choice of orbitals often changes a share by 10 to 60% of itself, and typically moves a centre by 0.1 eV, or by 0.3 for an early metal's d and 0.7 for a metal's p."}, "notes": ["Our DFT code projects the states on free atoms' orbitals, made orthogonal by Löwdin's method, and our own script averages over energy, so counts and shares are approximate.", "A shell's centre is the mean energy of the middle 80% of its filled states, over all its element's atoms, and its marks are the means around their 10% and 90% points. Its count includes its share of the bonds, so a formally empty shell has one too.", "Energies are from the Fermi level, and states are counted down to −12 eV, or −17 for Ge 4s and Ge 4p. A shell may have gaps between its marks, so its centre is a mean and needn't be a level. Weight in a distant band can pull a mark far out, and the centre too.", "Densities of states are of both spins, and are converged to about 5%, except beside narrow peaks and in dips. Those at the Fermi level are averaged over about 0.1 eV, so beside a steep edge they take in its tail.", "The rest of the states lies in shells that aren't named, such as most elements' outer s, or in no orbital, as between the atoms. Most metals' empty p shells aren't projected on, so their neighbours' counts and shares take in part of that weight.", "The remaining notes are on the crystal's structure and ground state.", "r²SCAN can give a metal moments that are too large, or that the real one lacks, and can choose the wrong order."], "values": {"filled_shells": {"Mn 3d": {"electrons_per_atom": 5.5, "centre_eV": -2.92, "lower_mark_eV": -5.1, "upper_mark_eV": -0.9}, "Rh 4d": {"electrons_per_atom": 8.4, "centre_eV": -2.68, "lower_mark_eV": -5.1, "upper_mark_eV": -0.9}, "Ge 4s": {"electrons_per_atom": 1.4, "centre_eV": -9.67, "lower_mark_eV": -10.6, "upper_mark_eV": -4.3}, "Ge 4p": {"electrons_per_atom": 2.7, "centre_eV": -4.34, "lower_mark_eV": -6.1, "upper_mark_eV": -1.6}}, "states_at_the_fermi_level_per_eV_per_atom": 0.32, "mean_states_per_eV_per_atom_in_ranges_from_the_fermi_level": {"−1.5 to 0 eV": 0.9, "−0.3 to 0 eV": 0.34, "0 to 0.3 eV": 0.29, "0 to 1.5 eV": 0.39}, "shares_at_the_fermi_level_percent": {"Rh 4d": 62, "Mn 3d": 14, "Ge 4p": 13, "Ge 4s": 3, "the rest": 8}, "states_at_the_fermi_level_per_eV_per_atom_of_its_element": {"Mn 3d": 0.31, "Rh 4d": 0.34, "Ge 4s": 0.033, "Ge 4p": 0.14}}, "structure": {"cell": {"a": 4.153, "c": 20.403}, "sites": [["Mn", "3a", 0, 0, 0], ["Rh", "6c", 0, 0, 0.1257], ["Rh", "6c", 0, 0, 0.3764], ["Ge", "6c", 0, 0, 0.2466]], "relaxed_in": "r²SCAN", "starting_structure": "a calculated one from the Alexandria database"}, "ground_state": {"method": "r²SCAN", "program": "our DFT code", "energy_above_hull_meV_per_atom": 6, "magnetic_order": "antiferromagnetic"}, "notes_on_the_results": {"notes": ["Within 1.5 eV of the Fermi level the density of states, per eV and atom and averaged over about 0.1 eV, is highest (1.57) at the lower end of that range. Within 1.5 eV of the Fermi level it is lowest (0.21) at +0.60 eV."]}, "run_times": {"this_property": ["Our DFT code, r²SCAN single point with density of states (14 atoms, 10×10×10 k-mesh, 18×18×18 k-mesh for the density of states, spin-polarised): 85 s on 16 vCPUs (AMD EPYC)."]}}